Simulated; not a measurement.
{"formula": "Mo2MnB2", "space_group": "P4/mbm", "property": "surface energy and work function", "of": {"face": "(1 0 0)", "termination": "half a plane of Mn, with B at 0.65 Å beneath it as cut"}, "method": {"name": "r²SCAN on a slab", "program": "dft", "known_error": "In our r²SCAN tests on four faces of Fe and Ni, work functions were 0.25 to 1.0 eV too low, and Fe's mean surface energy matched measurement; other magnets' are untested."}, "notes": ["Those differ slightly, which adds to the error of any difference between the runs, and can by itself fail a check.", "The slab was started in the crystal's magnetic order, and no other was tried at the face.", "The surface stress is rough: in our test on one face of a metal, it went from 0.8 to 1.9 N/m with the mesh and the thickness.", "The moments are sizes, for each element's outermost atoms, however deep those lie. Each is within a sphere whose radius is about 0.4 of its atom's shortest bond, so a change in that bond at the face changes the value by that alone.", "The cut leaves half of one plane on each side, and a face that ends in a whole plane can have very different values.", "The slab is bare and stoichiometric. A learned potential (PET-OMat) chose its cut and starting positions, from which r²SCAN relaxed it. A reconstruction may have been missed, and no other thickness was tried.", "The remaining notes are on the crystal's structure and ground state.", "r²SCAN can give a metal moments that are too large, or that the real one lacks, and can choose the wrong order."], "caution": "The crystal's structure or ground state is in some doubt; see the notes after the results.", "structure": {"cell": {"a": 5.81, "c": 3.158}, "sites": [["Mo", "4g", 0.1775, 0.6775, 0], ["Mn", "2b", 0, 0, 0.5], ["B", "4h", 0.3878, 0.8878, 0.5]], "relaxed_in": "r²SCAN", "starting_structure": "a calculated one from the Materials Project", "slab": {"atoms": 40, "thickness_A": 11.6, "surface_cell": {"a": 3.16, "b": 11.62, "gamma": 90.0}}}, "values": {"surface_energy_J_per_m2": 3.17, "work_function_eV": 4.16, "tensile_surface_stress_averaged_over_directions_N_per_m": 2.8, "outer_atoms_move_out_from_slab_middle_A": {"Mn": 0.12}, "moment_within_spheres_of_topmost_atoms_μB": {"Mn": 4.0}, "their_moment_within_spheres_in_the_crystal_μB": {"Mn": 2.75}}, "ground_state": {"method": "r²SCAN", "program": "dft", "energy_above_hull_meV_per_atom": 0, "magnetic_order": "antiferromagnetic"}, "notes_on_the_results": {"notes": ["The cut breaks 21.8 Mo–B (2.34 Å), 21.8 Mo–Mn (2.66 Å), 16.4 Mo–Mo (2.92 to 3.02 Å), 10.9 Mn–B (2.34 to 2.35 Å) and 5.5 B–B (1.84 Å) bonds per nm², for the two new faces together.", "Another cut of this face gives 3.18 J/m², as the mean of its two sides.", "The remaining notes are on the crystal's structure and ground state.", "Learned potentials relaxed some other structures of this formula and put them higher, and DFT didn't calculate them, so one may still be lower.", "In its magnetic order, a distortion strains the crystal by up to 0.2%, which is averaged out in the structure that is given."]}, "run_times": {"this_property": ["The learned potential PET-OMat, first guess at the structure, which DFT may not use (20 atoms): 11 s on 4 vCPUs (AMD EPYC).", "The learned potential PET-OMat, screening and relaxations of candidate slabs, 4 runs: from 62 s (at most 96 atoms, 1 face) to 3.0 min (at most 96 atoms, 6 faces) on 16 vCPUs, summing to 8.1 min.", "r²SCAN relaxation in a fixed cell, 5 runs (spin-polarised, cell with vacuum): from 95 s (40 atoms, 60 k-points, 5 steps) to 5.6 min (100 atoms, 16 k-points, 6 steps) on 16 vCPUs (AMD EPYC), summing to 16 min.", "r²SCAN single point, 8 runs (spin-polarised): from 44 s (20 atoms, 1,008 k-points) to 3.5 min (80 atoms, 63 k-points, cell with vacuum) on 16 vCPUs (AMD EPYC), summing to 17 min.", "r²SCAN single point (40 atoms, 90 k-points, spin-polarised, cell with vacuum): 6.7 min on 16 vCPUs (AMD EPYC).", "Together these used 13 vCPU-hours.", "These runs were for 5 cuts of its faces together."]}}